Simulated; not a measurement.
{"formula": "KLiSrI4", "space_group": "P2_1/m", "property": "relaxed structure and formation energy", "method": {"name": "r²SCAN+rVV10", "program": "our DFT code"}, "notes": ["A learned potential took the relaxation's first steps, and DFT finished it. No distortion of lower symmetry was looked for, except any that an order of spins or orbitals brings, so the crystal may be unstable against one.", "The values with spin–orbit coupling rest on a further run, with no atom moved. All the others leave it out. In our tests on six compounds, our DFT code and VASP differed by 0.01 eV per atom on average in the coupling's effect on the formation energy.", "The hull is built from a list of measured and predicted phases of these elements, in the same method. Most of those were relaxed by a learned potential and then loosely by DFT, which in a few left the potential's cell as it was.", "A label such as I1 counts that element's sites, in the structure's order.", "The formation energy is relative to bcc K, bcc Li, fcc Sr (ferromagnetic in r²SCAN+rVV10, unlike the real metal; the moments lower that metal by about 8 meV per Sr atom) and solid I₂.", "Our list of phases has no other structure of this formula, so none was compared.", "The gap of a halide in r²SCAN+rVV10 is typically 25 to 35% too narrow, by our tests.", "With spin–orbit coupling a gap in r²SCAN+rVV10 is usually too narrow, so it needn't be nearer the real one than the gap without."], "values": {"formation_energy_eV_per_atom": -1.685, "energy_above_hull_meV_per_atom": 31, "cohesive_energy_eV_per_atom": 3.16, "band_gap_eV": 4.04, "gap_is_direct": false, "least_direct_gap_eV": 4.18, "density_g_per_cm3": 3.95, "volume_Å3_per_atom": 38.51, "magnetic_order": "none", "formation_energy_with_spin_orbit_eV_per_atom": -1.668, "band_gap_with_spin_orbit_eV": 3.82, "least_direct_gap_with_spin_orbit_eV": 3.95, "dimensions_of_bonding": 3, "is_polar": false, "nearest_neighbours_Å": {"Li–I": 2.66, "Sr–I": 3.27, "K–I": 3.41}, "neighbours": {"K": "8 I (6 at 3.41 to 3.66 and 2 at 4.23 Å) and 1 Li at 4.12 Å [1 more I at 4.82 Å]", "Li": "4 I (1 at 2.66, 1 at 2.68 and 2 at 2.71 Å) [LiI₄ tetrahedron, angles 97 to 114°]", "Sr": "6 I at 3.27 to 3.39 Å [SrI₆ trigonal prism]", "I1": "1 Li at 2.68 Å, 1 Sr at 3.27 Å and 1 K at 3.41 Å", "I2": "1 Li at 2.66 Å, 1 Sr at 3.29 Å and 3 K (1 at 3.46 and 2 at 4.23 Å)", "I3": "1 Li at 2.71 Å, 2 Sr at 3.35 and 3.39 Å and 2 K at 3.60 and 3.66 Å"}, "shortest_distances_of_other_pairs_Å": {"Li–Sr": 3.88}, "lowest_mixture_of_other_formulas": [{"formula": "KSr2I5", "space_group": "P2_1/c", "share_of_atoms": 0.571, "formation_energy_eV_per_atom": -1.896, "structure_is_from": "the Materials Project"}, {"formula": "LiI", "space_group": "Fm-3m", "share_of_atoms": 0.214, "formation_energy_eV_per_atom": -1.365, "structure_is_from": "the Materials Project"}, {"formula": "K2LiI3", "space_group": "Pnma", "share_of_atoms": 0.214, "formation_energy_eV_per_atom": -1.585, "structure_is_from": "Alexandria"}], "energy_above_that_mixture_meV_per_atom": 31}, "structure": {"cell": {"a": 7.619, "b": 7.927, "c": 9.391, "beta": 108.1}, "sites": [["K", "2e", 0.2314, 0.25, 0.0556], ["Li", "2e", 0.7644, 0.25, 0.6881], ["Sr", "2e", 0.2284, 0.25, 0.5577], ["I", "2e", 0.5554, 0.25, 0.4], ["I", "2e", 0.5658, 0.25, 0.8766], ["I", "4f", 0.0124, 0.5058, 0.7331]], "relaxed_in": "r²SCAN+rVV10", "before_relaxation": {"source": "a calculated one from the Alexandria database", "space_group": "P2_1/m", "cell": {"a": 7.804, "b": 8.174, "c": 9.66, "beta": 107.69}, "sites": [["K", "2e", 0.2406, 0.25, 0.0559], ["Li", "2e", 0.7583, 0.25, 0.6811], ["Sr", "2e", 0.2206, 0.25, 0.5547], ["I", "2e", 0.5434, 0.25, 0.4025], ["I", "2e", 0.5536, 0.25, 0.8617], ["I", "4f", 0.0052, 0.5023, 0.7263]]}}, "notes_on_the_results": {"notes": ["Through its 4 I, Li shares edges with 2 Sr, and corners with 2 Sr. Through its 6 I, Sr shares edges with 2 Li and 2 Sr, and corners with 2 Li. That count leaves out K.", "No moments survive from a start with parallel spins.", "The band gap is indirect, from Γ to the zone-boundary point k = (0.5, 0, 0). The least direct gap lies at Γ. Here k is in the reciprocal axes of the conventional cell."], "on_the_method": {"known_error": "On compounds with a large volume per atom in our tests, it missed measured formation enthalpies by 0.06 eV per atom and volumes by 1.7% on average. Its competing phases and elements may have used any of our builds. Put on one zero, their energies agreed within 0.13 meV per atom in nine of ten, but about one magnetic run in fifty ended in another state."}}, "run_times": {"relaxation_and_ground_state": ["The learned potential PET-MAD, first guess at the structure, which DFT may not use (14 atoms): 10 s on 4 vCPUs (Intel Xeon).", "Our DFT code, r²SCAN+rVV10 single point (14 atoms, 3×3×3 k-mesh, spin-polarised): 5 s on 16 vCPUs (AMD EPYC).", "Our DFT code, r²SCAN+rVV10 single point (14 atoms, 18 k-points): 11 s on 4 vCPUs (Intel Xeon).", "Our DFT code, r²SCAN+rVV10 relaxation, 2 runs (14 atoms): 6 s (72 k-points, 2 steps) and 16 s (3×3×3 k-mesh, 6 steps) on 16 vCPUs.", "Our DFT code, r²SCAN+rVV10 single point with band energies, 2 runs (14 atoms, 3×3×3 k-mesh): 9 s (bands at 10 k-points) and 20 s (bands at 56 k-points) on 16 vCPUs (Intel Xeon).", "Our DFT code, r²SCAN+rVV10+SOC single point with band energies, 2 runs (14 atoms, 18 k-points): 9 s (bands at 12 k-points) and 10 s (with a search for the band edges over many further k-points) on 16 vCPUs (AMD EPYC).", "Together these used 21 vCPU-minutes."]}}